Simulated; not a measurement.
{"formula": "Y2Pt3Al9", "space_group": "C2/c", "property": "magnetic moments under pressure", "method": {"name": "r²SCAN, from cells of slightly less and more volume with the shape and atoms relaxed, at 0 K", "program": "dft", "known_error": "In our tests of r²SCAN on three strongly magnetic metals, the net moment's fall with pressure was within 12% of the measured one in two of them, but three times too small in YFe₂, and in 29 crystals whose d ln m/d ln V was 1 or more, another meta-GGA found no magnetic order in half, and typically differed by a factor of two in the rest."}, "notes": ["The values leave out spin–orbit coupling."], "caution": "The crystal's structure or ground state is in some doubt; see the notes after the results.", "values": {"log_moment_slope_with_log_volume": 0.82, "hydrostatic_bulk_modulus_GPa": 126}, "structure": {"cell": {"a": 13.206, "b": 7.595, "c": 10.379, "beta": 115.13}, "sites": [["Y", "8f", 0.1691, 0.0841, 0.2496], ["Pt", "4c", 0.25, 0.25, 0], ["Pt", "8f", 0.0854, 0.2429, 0.5001], ["Al", "4e", 0, 0.3735, 0.25], ["Al", "8f", 0.059, 0.0835, 0.9259], ["Al", "8f", 0.1029, 0.3154, 0.7483], ["Al", "8f", 0.1026, 0.4158, 0.0588], ["Al", "8f", 0.2254, 0.417, 0.4288]], "relaxed_in": "r²SCAN", "starting_structure": "a calculated one from the Alexandria database"}, "ground_state": {"method": "r²SCAN", "program": "dft", "energy_above_hull_meV_per_atom": 41, "magnetic_order": "ferromagnetic"}, "notes_on_the_results": {"notes": ["With 2% less and more volume (steps of 0.02 in ln V), and the shape and atoms relaxed, in the same magnetic order, the pressure changes by +2.64 and −2.42 GPa, which is a bulk modulus of 126 GPa. Each 1% of volume changes a by 0.29%, b by 0.30% and c by 0.41%, and the angles too.", "The integral of the spin density's size, which is 0.09 μB per atom, changes by −1.83% when squeezed and by +1.44% when stretched, so d ln m/d ln V is 0.82. The net moment changes by −0.011 and +0.007 μB per formula unit.", "The remaining notes are on the crystal's structure and ground state.", "DFT often gives a metal weak moments that the real one lacks, so this one's may not be real."]}, "run_times": {"this_property": ["r²SCAN relaxation in a fixed cell, 7 runs (28 atoms, 200 k-points, spin-polarised): from 1.8 min (2 steps) to 5.5 min (4 steps) on 16 vCPUs (Intel Xeon), summing to 22 min."]}}